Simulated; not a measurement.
{"formula": "OsSi", "space_group": "P2_13", "property": "relaxed structure and ground state", "method": {"name": "r²SCAN+D4", "program": "dft", "in_general": "The crystal is relaxed with density functional theory in a plane-wave PAW code, using r²SCAN+D4, with spin. That is r²SCAN, a meta-GGA functional, with the D4 correction for dispersion forces. DFT starts from a learned potential's guess (PET-MAD or PET-OMat) where that lies near the starting structure, and from the starting structure too where the guess goes far. A few collinear magnetic orders are tried wherever a moment survives, and the relaxation keeps the starting symmetry unless such an order lowers it. All this is at 0 K, for perfectly ordered crystals, without zero-point energy, spin–orbit coupling or a Hubbard U. D4 adds an attraction between pairs of atoms, whose strength goes by their elements, their numbers of neighbours and their estimated charges, and a term for triples. For many elements the pairs' strength can change abruptly with the number of neighbours, which put steps of up to 40 meV per atom in the energies of their measured crystals as we scaled the cells. Such steps turned up with Be, Na, Mg, K, Ca, Cr, Mn, Fe, Co, Ni, Rb, Sr, Tc, Ru, Pd, In, Sn, Cs, Ba, Eu, Re, Os, Tl and Pb, though seldom with some of them. Smaller ones, of up to about 7 meV per atom, also turned up with some of the other elements, most often Mo and W."}, "notes": ["The dispersion term of r²SCAN+D4 can change abruptly with an atom's number of neighbours. As we scaled measured crystals' cells, this put steps of up to 13 meV per atom in the energies of some with Os. We didn't check this crystal or its elements' references for such a step. One could make its cell and energy wrong."], "structure": {"cell": {"a": 4.744}, "sites": [["Os", "4a", 0.1255, 0.1255, 0.1255], ["Si", "4a", 0.414, 0.414, 0.414]], "relaxed_in": "r²SCAN+D4", "starting_structure": "a measured one from the Crystallography Open Database", "before_relaxation": {"space_group": "P2_13", "cell": {"a": 4.729}, "sites": [["Os", "4a", 0.11, 0.11, 0.11], ["Si", "4a", 0.41, 0.41, 0.41]]}}, "values": {"volume_Å3_per_atom": 13.35, "density_g_per_cm3": 13.58, "formation_energy_eV_per_atom": -0.403, "band_gap_eV": 0.61, "least_direct_gap_eV": 0.67, "magnetic_order": "none"}, "measured": ["Measured at an unlisted temperature: a = 4.729 Å (Korst et al., Journal of Physical Chemistry 61, 1541, 1957; COD 1527671). The relaxed volume is 0.9% larger. In the measured cell, the relaxed fractional coordinates put every atom within 0.13 Å of its measured place."], "notes_on_the_results": {"notes": ["Relaxed OsSi: space group P2_13, 8 atoms in the primitive cell, 13.35 Å³ per atom, 13.58 g/cm³", "Neighbours: Os has 7 Si (1 at 2.37, 3 at 2.41 and 3 at 2.76 Å) and 6 Os at 2.91 Å. Si has 7 Os (1 at 2.37, 3 at 2.41 and 3 at 2.76 Å). The shortest Si–Si distance is 2.95 Å.", "Formation energy: −0.403 eV per atom, from hcp Os (space group P6_3/mmc) and Si (space group Fd-3m).", "Magnetism: no moments survive from a start with parallel spins.", "Band gap (r²SCAN+D4): 0.61 eV, indirect, from a point near k = (0.29, 0, 0) to a point near k = (0.4, 0.05, 0). At their nearest, the two edges' k-points lie 0.16 Å⁻¹ apart. The least direct gap is 0.67 eV, at a point near k = (0.35, 0.04, 0). Here k is in the reciprocal axes of the conventional cell."]}, "run_times": {"this_calculation": ["r²SCAN+D4 single point, 2 runs (8 atoms): 9 s (432 k-points) and 10 s (5×5×5 k-mesh, spin-polarised) on 4 vCPUs.", "r²SCAN+D4 relaxation (8 atoms, 250 k-points, 5 steps): 27 s on 4 vCPUs (Intel Xeon).", "r²SCAN+D4 single point with band energies, 3 runs (8 atoms, 250 k-points): from 6 s (bands at 24 k-points) to 9 s (bands at 17 k-points) on 4 vCPUs, summing to 24 s.", "Together these used 4.7 vCPU-minutes."]}}